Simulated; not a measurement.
{"formula": "BaMnO3", "space_group": "R-3m", "property": "pair of antisites", "of": {"defect": "Ba and Mn on each other's sites", "ends_as": "another defect, in which an exchanged atom lies far from the site that it was given", "charge": 0}, "method": {"name": "r²SCAN+U (U = 1.7 eV on Mn) supercell, relaxed in a fixed cell", "program": "dft", "known_error": "It wasn't checked against measurement; in our tests larger cells changed it by up to 0.52 eV, and may change it by more where the two atoms aren't neighbours or leave their sites."}, "notes": ["Two nearby atoms of unlike elements, from among Ba and Mn, were exchanged in an antiferromagnetic supercell of 150 atoms that repeats every 9.9 Å, and all atoms were relaxed in the fixed cell.", "Only the neutral defect was calculated, though in a crystal with a gap a charged one may cost less.", "An element's sites are numbered in the order in which the structure lists them.", "The remaining notes are on the crystal's structure and ground state.", "A crystal with this formula and space group has been made, but this one began from another, predicted structure, and needn't have the same arrangement of atoms.", "In our tests on oxides, the gap in r²SCAN with a U missed measured ones by 0.5 eV on average, and was about as often too wide as too narrow.", "r²SCAN+U can choose the wrong magnetic order, or give one to a crystal that really has none."], "caution": "Some of these results are doubtful; see the notes after them.", "structure": {"cell": {"a": 5.689, "c": 35.466}, "sites": [["Ba", "3a", 0, 0, 0], ["Ba", "6c", 0, 0, 0.1337], ["Ba", "6c", 0, 0, 0.2654], ["Mn", "3b", 0, 0, 0.5], ["Mn", "6c", 0, 0, 0.3614], ["Mn", "6c", 0, 0, 0.4312], ["O", "9e", 0.5, 0, 0], ["O", "18h", 0.1464, 0.8536, 0.6028], ["O", "18h", 0.1489, 0.8511, 0.466]], "relaxed_in": "r²SCAN+U (U = 1.7 eV on Mn)", "starting_structure": "a calculated one from the Materials Project"}, "values": {"energy_to_exchange_two_nearby_atoms_eV": 7.58}, "ground_state": {"method": "r²SCAN+U", "program": "dft", "energy_above_hull_meV_per_atom": 0, "magnetic_order": "antiferromagnetic"}, "notes_on_the_results": {"notes": ["The cheapest pair that stays exchanged is Ba3–Mn2 (3.58 Å), whose exchange takes 7.58 eV.", "The exchanged Mn ends 1.4 Å from the site that it was given, so the energy is that of what the swap turns into, and not of a plain pair of antisites. The distances that shorten by 0.4 Å or more, to under 3.6 Å, are 2 Mn–O from 2.89 to 1.88 Å, 2 Ba–O from 3.09 to 2.60 Å, 1 Ba–Mn from 4.07 to 3.32 Å, 1 Mn–Mn from 3.58 to 2.74 Å, 2 Mn–O from 2.86 to 2.05 Å, 2 Mn–Mn from 3.43 to 2.92 Å and 8 more, which may include new bonds. In all, 2 Ba, 2 Mn and 6 O move by 0.6 to 1.7 Å.", "The exchanged atoms' moments: Mn +3.2 μB, against +2.6 on its own site. Each is counted in a sphere whose size follows the atom's shortest bond, so part of a change can come from that. It has a net moment of 2.00 μB. The crystal's gap in r²SCAN+U is 2.36 eV, and the swap leaves 1.0 empty states in it, about 0.8 eV above the valence band, and 1.0 empty states in it, about 2.0 eV above the valence band. Further empty levels lie down to about 0.1 eV under the conduction band, and its filled levels lie up to about 0.2 eV above the valence band.", "With a U, electrons can settle in several states. Those beside the swap weren't fully searched, and no start moved an electron between atoms, so a lower state may have been missed.", "A learned potential (PET-OMat) gave DFT its first guesses. It also pushed the atoms around this pair to look for other minima, and the lowest that it reached in that way led DFT to the form that counts. Also relaxed: Ba1–Mn2 (3.43 Å) from a pushed guess, 0.04 eV higher; Ba1–Mn2 (3.43 Å) from its first guess, 0.22 eV higher; Ba3–Mn2 (3.58 Å) from its first guess, 0.29 eV higher; Ba2–Mn3 (4.88 Å), 2.96 eV higher. Ba3–Mn3 (3.45 Å), Ba3–Mn2 (3.41 Å), Ba2–Mn3 (3.52 Å), Ba2–Mn1 (3.49 Å), another Ba3–Mn3 (3.45 Å) and another Ba2–Mn1 (3.49 Å) don't count, since on relaxing one of the two atoms goes back to its own site. But the exchange of Ba3–Mn3 (3.45 Å) then leaves another defect, with an atom of Mn 2.9 Å from the nearest Mn site. That takes only about 6.5 eV, on the relaxation's k-points and with no further check, so the crystal may disorder more easily than its swap suggests. Further pairs were relaxed only with that potential, which puts Ba2–Mn2 (4.98 Å), Ba3–Mn1 (4.80 Å), Ba1–Mn3 (4.78 Å) and 2 more higher, though it can misrank them."]}, "run_times": {"this_property": ["Choice of a supercell, 2 runs: 1 to 2 s each on 16 vCPUs (AMD EPYC).", "The learned potential PET-OMat, relaxations of a supercell with an antisite pair, 2 runs (150 atoms): 4.2 min (10 defect positions) and 6.4 min (4 defect positions) on 16 vCPUs (AMD EPYC).", "r²SCAN+U relaxation in a fixed cell, 16 runs (150 atoms, 4 k-points, spin-polarised): from 2.3 min (7 steps) to 28 min (25 steps) on 16 vCPUs, summing to 3.0 h.", "r²SCAN+U single point, 16 runs (spin-polarised): from 60 s (50 atoms, 27 k-points) to 7.3 min (150 atoms, 9 k-points) on 16 vCPUs (Intel Xeon), summing to 53 min.", "r²SCAN+U single point (50 atoms, 12 k-points, spin-polarised): 46 s on 4 vCPUs (Intel Xeon).", "Together these used 65 vCPU-hours.", "Its runs, timed or not, include those on the perfect crystal."]}}